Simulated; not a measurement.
{"formula": "Li2CuW2O8", "space_group": "P-1", "property": "surface energy and band edges", "of": {"face": "(1 0 1)", "termination": "Li, with O at 0.26 Å and O at 1.30 Å beneath it as cut"}, "method": {"name": "r²SCAN on a slab, with HSE06 for the band edges that are marked so", "program": "dft", "known_error": "Magnets with a gap are untested, and on ten faces of other crystals ionisation energies were on average 0.8 eV too low in r²SCAN and 0.4 eV off in HSE06, and up to 1.7 and 1.1 too low."}, "notes": ["The slab was started in the crystal's magnetic order, and no other was tried at the face.", "The moments are sizes, for each element's outermost atoms, however deep those lie. Each is within a sphere whose radius is about 0.4 of its atom's shortest bond, so a change in that bond at the face changes the value by that alone.", "The cut isn't flat, but goes round some atoms.", "The cut breaks 14.9 Li–O (2.01 to 2.17 Å), 5.0 Cu–O (2.51 Å) and 5.0 W–O (2.31 Å) bonds per nm², besides 9.9 Li–O (2.65 Å) contacts, for the two new faces together.", "The slab's atoms weren't shaken in DFT, so any distortion that orders the orbitals at the face may have been missed. In our tests with a U on six faces whose ions have a choice of orbitals, shaking lowered two surface energies, by 12 and 23%.", "The slab is bare and stoichiometric. A learned potential (PET-OMat) chose its cut and starting positions, from which r²SCAN relaxed it, with its middle held. A reconstruction may have been missed.", "The values leave out spin–orbit coupling.", "The remaining notes are on the crystal's structure and ground state.", "r²SCAN can choose the wrong magnetic order, or give one to a crystal that really has none."], "caution": "Some of these results are doubtful; see the notes after them.", "values": {"surface_energy_J_per_m2": 0.64, "ionisation_energy_eV": 6.23, "electron_affinity_eV": 4.77, "ionisation_energy_hse06_eV": 7.46, "electron_affinity_hse06_eV": 3.75, "gap_at_face_eV": 1.46, "tensile_surface_stress_averaged_over_directions_N_per_m": 0.3, "outer_atoms_move_out_from_slab_middle_A": {"Li": -0.52}, "moment_within_spheres_of_topmost_atoms_μB": {"Cu": 0.68}, "their_moment_within_spheres_in_the_crystal_μB": {"Cu": 0.69}}, "structure": {"cell": {"a": 4.992, "b": 5.451, "c": 5.873, "alpha": 71.35, "beta": 85.11, "gamma": 66.62}, "sites": [["Li", "2i", 0.4394, 0.0782, 0.2272], ["Cu", "1a", 0, 0, 0], ["W", "2i", 0.2243, 0.5395, 0.6616], ["O", "2i", 0.1599, 0.2926, 0.4309], ["O", "2i", 0.223, 0.229, 0.9102], ["O", "2i", 0.2603, 0.7511, 0.8234], ["O", "2i", 0.3549, 0.721, 0.3556]], "relaxed_in": "r²SCAN", "starting_structure": "a measured one from the Crystallography Open Database", "slab": {"atoms": 130, "thickness_A": 17.3, "surface_cell": {"a": 7.38, "b": 10.9, "gamma": 89.2}}}, "ground_state": {"method": "r²SCAN", "program": "dft", "energy_above_hull_meV_per_atom": 0, "magnetic_order": "antiferromagnetic"}, "notes_on_the_results": {"notes": ["Relaxing moves Li atoms by up to 1.2 Å, so the values are of a face that has rearranged, and may no longer end as it was cut.", "Another cut of this face gives 0.57 J/m².", "The remaining notes are on the crystal's structure and ground state.", "Without a U, the gap in r²SCAN of a compound with moments on an open d shell can be several times too narrow."]}, "run_times": {"this_property": ["The learned potential PET-OMat, first guess at the structure, which DFT may not use (26 atoms): 7 s on 4 vCPUs (Intel Xeon).", "The learned potential PET-OMat, screening and relaxations of candidate slabs, 5 runs: from 12 s (at most 96 atoms) to 12 min (at most 200 atoms, 8 faces) on 16 vCPUs (AMD EPYC), summing to 28 min.", "r²SCAN relaxation in a fixed cell, 9 runs (spin-polarised, cell with vacuum): from 2.1 min (78 atoms, 6 k-points, 7 steps) to 12 min (182 atoms, 4 k-points, 9 steps) on 16 vCPUs, summing to 42 min.", "r²SCAN relaxation in a fixed cell (286 atoms, 4 k-points, spin-polarised, cell with vacuum, 7 steps): 9.8 min on 32 vCPUs (Intel Xeon).", "r²SCAN single point, 19 runs (spin-polarised): from 14 s (26 atoms, 42 k-points) to 18 min (286 atoms, 6 k-points, cell with vacuum) on 16 vCPUs, summing to 59 min.", "r²SCAN single point with band energies, 6 runs (spin-polarised): from 11 s (26 atoms, 30 k-points, bands at 1 k-point) to 35 min (286 atoms, 6 k-points, bands at 14 k-points, cell with vacuum) on 16 vCPUs (Intel Xeon), summing to 71 min.", "HSE06 single point with band energies (26 atoms, 30 k-points, bands at 6 k-points, spin-polarised): 75 s on 16 vCPUs (Intel Xeon).", "HSE06 single point, 4 runs (78 atoms, spin-polarised, cell with vacuum): from 5.4 min (4 k-points) to 14 min (6 k-points) on 16 vCPUs (Intel Xeon), summing to 33 min.", "HSE06 single point, out of memory (182 atoms, 4 k-points, spin-polarised, cell with vacuum): 2.5 min on 16 vCPUs (Intel Xeon).", "Together these used 68 vCPU-hours.", "These runs were for 5 cuts of its faces together."]}}